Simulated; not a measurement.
{"formula": "Sc2MnRh3", "space_group": "Cmmm", "property": "magnetic ground state among collinear orders", "method": {"name": "r²SCAN", "program": "dft", "known_error": "On metals of V to Ni other than oxides and halides in our tests, it told rightly whether a magnet has a net moment or is an antiferromagnet in 82 of 96, made strong magnets' net moments 14% too large on average, and gave moments to 13 of 22 that have no magnetic order. Its competing phases and elements may have used any of our builds. Put on one zero, their energies agreed within 0.13 meV per atom in nine of ten, but about one magnetic run in fifty ended in another state."}, "notes": ["The moments are spins alone, and a site's is that within a sphere whose radius is about 0.4 of its atom's shortest bond.", "A label such as Rh1 counts that element's sites, in the structure's order.", "The polarisation is averaged over about 0.1 eV.", "Moments that are too large can reverse the polarisation's sign, as they do in iron.", "In our tests r²SCAN made most magnetic metals' net moments too large, a few by over half. A weak moment can be several times too large, and even a large one may not be real."], "caution": "Some of these results are doubtful; see the notes after them.", "values": {"magnetic_order": "ferromagnetic", "kind_of_order_is_decided_in_this_method": true, "net_moment_μB_per_formula_unit": 4.54, "magnetisation_T": 0.56, "site_moments_μB": {"Sc": -0.09, "Mn": 4.04, "Rh1": 0.4, "Rh2": 0.23}, "spin_polarisation_at_fermi_level_percent": 20, "list_of_orders": [{"order": "parallel spins", "energy_meV_per_magnetic_atom": 0}, {"order": "spins opposed in none of the Mn–Mn pairs at 3.21 Å, none at 4.41 Å and half at 6.99 Å", "energy_meV_per_magnetic_atom": 16.8}, {"order": "spins opposed in none of the Mn–Mn pairs at 3.21 Å, none at 4.41 Å and all at 6.99 Å", "energy_meV_per_magnetic_atom": 32}, {"order": "spins opposed in half of the Mn–Mn pairs at 3.21 Å, none at 4.41 Å and none at 6.99 Å", "energy_meV_per_magnetic_atom": 52}, {"order": "spins opposed in all of the Mn–Mn pairs at 3.21 Å, all at 4.41 Å and half at 6.99 Å", "energy_meV_per_magnetic_atom": 85}]}, "structure": {"cell": {"a": 4.409, "b": 13.275, "c": 3.207}, "sites": [["Sc", "4i", 0, 0.3383, 0], ["Mn", "2a", 0, 0, 0], ["Rh", "2c", 0.5, 0, 0.5], ["Rh", "4j", 0, 0.1653, 0.5]], "relaxed_in": "r²SCAN", "starting_structure": "a calculated one from the Alexandria database"}, "ground_state": {"method": "r²SCAN", "program": "dft", "energy_above_hull_meV_per_atom": 12}, "notes_on_the_results": {"notes": ["By their coarse meshes of k-points, the list's energies can be several meV off.", "The crystal lies 12 meV per atom above another structure of this formula, one built by analogy with a form of Sc₂Rh₃Cd, in space group P-3m1.", "This is the lowest state found from ten collinear starts. The list's distances and energies, per Mn, are from rougher runs with fewer k-points, on the structure relaxed from parallel spins. With the two compared states relaxed and with the full k-points, the best other state of short period (spins opposed in none of the pairs at 3.21 Å, none at 4.41 Å and all at 6.99 Å) lies 40 meV per Mn higher. An order that turns over less often, as with two layers up and two down, or unevenly, as with one spin in four, lies closer to parallel spins, at +19.6 meV per Mn with the full k-points, but isn't counted as the best other state. The list leaves out further states, from +67 up."]}}